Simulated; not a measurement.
{"step": "Sc(N(CH3)2)3* → Sc(CH3NCH2)(N(CH3)2)2* + H*", "covered_by": "CH3*, 14 in the cell, or 6.9 a nm²", "face": "Al₃Sc(111)", "about": "Part of a network of reactions for the thermal atomic layer deposition of Al3Sc on itself. The slab was cut from the crystal at rev-vdW-DF2's lattice (a = 4.094 Å), and is 7.3 Å thick, with its lowest 50% of atoms held and Al and Sc outermost. In rev-vdW-DF2 it had the lowest surface energy of 9 endings of 5 low-index faces that aren't polar, each in its smallest cell, at chemical potentials midway between those of the film's equilibria with its two neighbouring solids. In rev-vdW-DF2's tests of this slab with Cl, CO and an adatom, a finer k-mesh than the energies' moved an energy of adsorption by up to 0.03 eV (2.3%), a wider cell (where the site was the same) by 0.04 eV (2.8%), and more held layers by 0.11 eV (7.6%), where the percentages are of those energies' mean size.", "method": "Plane-wave PAW DFT in our DFT code. rev-vdW-DF2 made the structures and vibrations, from starts that learned potentials proposed, and r²SCAN+rVV10, optB88-vdW and RPBE are single points on those structures. optB88-vdW is close kin to rev-vdW-DF2, so their agreement shows little. RPBE has no dispersion, so it binds large fragments too weakly, to the slab and to each other. A star marks what is adsorbed. Energies are electronic, with no zero-point energy unless they say so. PET-MAD ran with D3 dispersion. The slab is Al84Sc28, with its lowest 56 atoms held, in a cell of 2.03 nm² by 27.5 Å, with a dipole correction. Its k-mesh is 2×2 shifted for structures and 2×2 shifted for energies, which are extrapolated from a Gaussian smearing of 0.2 eV. Each energy had a search for lower electronic states. rev-vdW-DF2's also tested for a magnet, and the other methods have spin only where it found one. In a bond or a structure the slab's atoms are marked (s) and the layer's (l), and z is from the slab's highest atom under the layer alone. Atoms count as bonded within 1.22 times the sum of their covalent radii plus 0.1 Å, and hollows of different stacking aren't told apart. Wavenumbers are with the slab held still, so by the reduced mass the stretch of a bond to one of its atoms is too low, by up to about half where that atom is much the lighter. The layer is held still too, so the stretch of a heavy atom's bond to one of its light atoms can be several times too low. The layer's copies are spectators, and whatever the equation names is added to them. Every structure has that same count, which stay whole on the slab but are arranged anew, and its energy is taken against the layer alone, as its own search arranged it, which needn't be the lowest way. What is added can squeeze the spectators into the rest of a small cell, which can cost more than on a wide face at this coverage. Only a metal atom that is added, bare or in a complex, may bond to spectators, and not if one of its ligands is their like. Any other bond to one counts as another species, and so as another step. Whether such a layer would form, or last at a process's temperature, isn't tested here. Each reactant and product is at its lowest found, in a cell of its own with the whole layer. But Sc(N(CH3)2)3* was sought by landing the free molecule, so a lower form may lie behind a barrier. A path may pass through such a form, and the values still count from the given one.", "the_layer_alone_in_rev-vdW-DF2": {"copies_by_their_bonds": {"C to 1 Al and 1 Sc": 14}}, "search": "The learned potential PET-MAD began 18 scans and 40 guesses with the bonds half made, tried tops in 64 further arrangements of the spectators, and refined the lowest. DFT tried 3 of its lowest paths, and a lower one may exist. Moves between sites, of the spectators too, are taken to be faster than the step.", "known_errors": ["Against 15 barriers of small molecules on Ru, Rh, Ir and NiAl, derived from measurements (three are those of functionals that match molecular beams, one of them RPBE), the mean absolute error was 0.41 eV (46% of the mean size) in rev-vdW-DF2, 0.50 (55%) in r²SCAN+rVV10, 0.35 (39%) in optB88-vdW and 0.16 (18%) in RPBE. On average rev-vdW-DF2 put the 7 from the gas 0.56 eV (77%) too low, the 5 splittings on the surface 0.29 eV (31%) too low and the 3 recombinations 0.28 eV (22%) too high. In rev-vdW-DF2, 29 differences between them of over 0.2 eV (0.87 on average) were 58% off, and 86% had the right sign. So rev-vdW-DF2 missed our pass mark (0.2 eV and 25%, with differences under 50% off and 85% right in sign). RPBE met it. Trends between faces are barely tested. No measured case had a halogen, a precursor or a large ligand, or was on Mo or a silicide.", "In all 26 whole reactions that were checked against tabulated enthalpies (of metal halides, carbonyls and RuO₄), all four methods put the way from the gaseous precursor to the film too far uphill, by a mean 1.6 to 1.9 eV a molecule (47% to 57% of the mean size). Their spread doesn't show this error, and how it's shared among the steps is unknown.", "That check is of clean faces. Among spectators only two values were checked, water's binding among O on Ru and CO's barrier to burning among O on Rh (with 0.44 of a layer, against the measured 0.5), and the mean absolute error was 0.18 eV (20% of the mean size) in rev-vdW-DF2, 0.33 (37%) in r²SCAN+rVV10, 0.18 (21%) in optB88-vdW and 0.27 (30%) in RPBE. These are too few for a pass.", "A lower arrangement may exist. A fragment that is no step's reactant has seldom had such a start.", "Of 161 random states and tops on covered faces, a search twice as long from another seed found one lower by over 0.1 eV for 29 (18%), by 1.12 eV at most, and only a higher one for 25. It found one for 1 of the 2 that had none.", "In 14 random cases with no spin in the narrower cells, VASP's r²SCAN+rVV10 gave the saddles' heights over their two ends within 0.008 eV of this program's on average (1.0% of their mean size), and 0.04 eV at worst."], "outcome": "The top is a saddle that was converged on DFT's forces, with a negative curvature along its mode. DFT relaxations from its two sides gave the structures before and after it. Those could stop at 0.05 eV/Å, so either may be a shelf and no true minimum.", "top_above_the_reactants_eV": {"covered": {"rev-vdW-DF2": 1.29, "r²SCAN+rVV10": 1.39, "optB88-vdW": 1.32, "RPBE": 1.56, "range": "0.27 eV, 19% of their mean size (0.10 eV without RPBE)"}, "clean": {"rev-vdW-DF2": 0.75, "r²SCAN+rVV10": 0.79, "optB88-vdW": 0.81, "RPBE": 0.91}}, "top_above_the_free_molecule_eV": {"covered": {"rev-vdW-DF2": 0.08, "r²SCAN+rVV10": 0.09, "optB88-vdW": -0.17, "RPBE": 1.8, "range": "1.97 eV, 368% of their mean size (0.26 eV without RPBE)", "signs": "differ"}, "clean": {"rev-vdW-DF2": -2.01, "r²SCAN+rVV10": -2.15, "optB88-vdW": -2.12, "RPBE": 0.16}}, "rise_of_the_top_from_the_clean_face_eV": {"rev-vdW-DF2": 2.09, "r²SCAN+rVV10": 2.24, "optB88-vdW": 1.95, "RPBE": 1.64, "range": "0.60 eV, 30% of their mean size (0.29 eV without RPBE)", "signs": "agree"}, "rates": {"about": "By transition-state theory, at kT/h over the highest in free energy of the top and the two sides, with no tunnelling, diffusion or count of equivalent paths. Where two fragments meet, a constant is per site, and is to be multiplied by both coverages. The adsorbate's atoms vibrate harmonically on a rigid slab, with imaginary modes and those under 50 cm⁻¹ raised to that, which understates the entropy of what is loosely bound. They leave out the layer's own vibrations and the entropy of its arrangements. The products apart have no energy here, so no rise to them is counted.", "°C": [200, 300, 400], "forward": {"rev-vdW-DF2_zero_point_change_to_the_top_eV": -0.17, "rev-vdW-DF2_prefactor_over_the_top_at_300_°C_per_s": "5.4e+12", "log10_rate_constant_per_s": {"rev-vdW-DF2": [0.7, 2.9, 4.4], "r²SCAN+rVV10": [-0.3, 2.0, 3.7], "optB88-vdW": [0.4, 2.6, 4.2], "RPBE": [-2.1, 0.5, 2.4], "range": [2.8, 2.4, 2.0], "range_without_RPBE": [1.0, 0.9, 0.7]}}, "from_the_gas": {"about": "Of an ideal gas that is trapped at every collision, and then either leaves or takes this step, on 15 sites a nm². It assumes a free way to where the path begins, which may be a ready hole in the layer, so the real chance may be orders of magnitude lower.", "collisions_per_site_and_s_at_10_Pa": [6100.0, 5500.0, 5100.0], "log10_chance_per_collision_if_the_way_in_is_free": {"rev-vdW-DF2": [-4.7, -4.7, -4.6], "r²SCAN+rVV10": [-4.8, -4.7, -4.6], "optB88-vdW": [-2.1, -2.5, -2.7], "RPBE": [-23.1, -19.8, -17.5], "range": [21.0, 17.3, 14.8], "range_without_RPBE": [2.7, 2.2, 1.9]}}}, "in_rev-vdW-DF2": {"apart": {"Sc(N(CH3)2)3*": "it lies clear of the slab; Sc to a spectator's C"}, "along_the_path": {"before": {"eV_against_the_top_on_the_structures_mesh": -1.28, "parting_C7–H9_Å": 1.12, "bonded": "it lies clear of the slab; Sc to a spectator's C"}, "top": {"eV_against_the_top_on_the_structures_mesh": 0.0, "parting_C7–H9_Å": 1.9, "bonded": "H to 1 Sc; Sc to a spectator's C"}, "after": {"eV_against_the_top_on_the_structures_mesh": -0.28, "parting_C7–H9_Å": 3.22, "bonded": "H to 1 Al and 1 Sc; Sc to a spectator's C"}}, "at_the_top": {"bonds_to_the_slab_Å": {"H9–Sc(s)": [2.26]}, "own_bonds_Å": {"Sc1–N6": 2.16, "C2–N6": 1.46, "N6–C7": 1.34, "Sc1–N15": 2.0, "C11–N15": 1.45, "N15–C16": 1.45, "Sc1–N24": 2.01, "C20–N24": 1.45, "N24–C25": 1.45}, "bader_charge_e": -0.11, "bader_charges_e": {"Sc1": 1.83, "C2": 0.33, "N6": -1.21, "C7": 0.46, "C11": 0.35, "N15": -1.17, "C16": 0.34, "C20": 0.34, "N24": -1.17, "C25": 0.35}, "work_function_eV": {"the_layer_alone": 3.52, "with_it": 3.25}, "wavenumbers_cm-1": "792i 35 40 51 52 68 78 81 86 96 111 121 134 139 146 166 185 202 221 253 261 265 290 306 312 327 342 490 526 545 551 750 844 932 939 955 1021 1046 1049 1061 1062 1077 1083 1110 1110 1140 1146 1227 1228 1230 1315 1387 1391 1398 1409 1413 1414 1416 1423 1428 1438 1442 1444 1445 1459 1460 1476 2819 2821 2837 2842 2857 2858 2871 2872 2908 2938 2947 2962 2965 2982 2989 3010 3089", "to_the_nearest_spectators_Å": ["Sc1–C(l) 2.49", "H8–H(l) 1.76", "H9–H(l) 2.03", "H10–H(l) 2.06"], "structure_Å": "Sc1 0.00 0.00 4.40; C2 -0.97 -3.07 4.92; H3 -1.82 -2.50 5.31; H4 -1.35 -3.81 4.21; H5 -0.50 -3.61 5.76; N6 0.00 -2.16 4.30; C7 0.96 -2.73 3.57; H8 1.85 -2.13 3.36; H9 0.77 -2.82 1.68; H10 1.12 -3.81 3.61; C11 2.92 0.15 5.42; H12 3.23 0.52 6.43; H13 2.74 -0.93 5.51; H14 3.78 0.30 4.74; N15 1.73 0.84 4.95; C16 1.94 2.26 4.79; H17 2.19 2.76 5.76; H18 1.04 2.76 4.39; H19 2.78 2.48 4.09; C20 -2.96 0.37 4.73; H21 -3.55 0.24 5.66; H22 -2.86 -0.63 4.26; H23 -3.57 0.99 4.04; N24 -1.66 0.96 4.99; C25 -1.79 2.26 5.61; H26 -2.35 2.97 4.97; H27 -2.33 2.20 6.58; H28 -0.80 2.70 5.82; Sc(s) -0.37 -1.75 0.05; C(l) 0.09 0.25 1.92; H(l) 2.84 -1.14 2.28; H(l) -1.17 -2.40 2.12; H(l) 1.98 -5.14 2.30"}}, "notes": ["Sc(N(CH3)2)3* is bound differently on the clean face (Sc to 3 Al and 3 Sc; N to 1 Sc (×3)), so the two faces' values are of unlike states.", "The two faces' tops are bound in unlike ways, so their difference includes a change of path.", "In RPBE the reactant lies above the free molecule at this structure, so barriers and rates from that state mean little there."], "run_times": ["a search for a fragment's layers with the learned potential PET-MAD (224 atoms): 5,656 s on 16 vCPUs (AMD EPYC).", "anneals by molecular dynamics, and relaxations with a learned potential, and not DFT (168 atoms): 98 s on one shared H100.", "relaxations with a learned potential, and not DFT (168 atoms): 2 s on one shared H100.", "rev-vdW-DF2 relaxation of a slab in our DFT code, 4 runs (168 atoms): 112 to 156 s each on 16 vCPUs (AMD EPYC, Intel Xeon).", "rev-vdW-DF2 single point on a slab in our DFT code, with a search for lower electronic states, 4 runs (168 to 196 atoms): 73 to 343 s each on 16 vCPUs (AMD EPYC, Intel Xeon).", "a search for a fragment's poses with the learned potential PET-MAD (140 atoms): 2,097 s on 16 vCPUs (AMD EPYC).", "a search for a step's saddles with the learned potential PET-MAD, 2 runs (140 to 196 atoms): 2,801 to 3,300 s each on 16 vCPUs (AMD EPYC, Intel Xeon).", "a search for a fragment's poses among spectators with the learned potential PET-MAD (196 atoms): 2,516 s on 16 vCPUs (AMD EPYC).", "rev-vdW-DF2 search for a saddle and its ends in our DFT code, with the learned potential PET-MAD choosing the steps (196 atoms): 4,281 s on 16 vCPUs (Intel Xeon).", "r²SCAN+rVV10 single point on a slab in our DFT code, with a search for lower electronic states, 2 runs (168 to 196 atoms): 174 to 270 s each on 16 vCPUs (AMD EPYC, Intel Xeon).", "optB88-vdW single point on a slab in our DFT code, with a search for lower electronic states, 2 runs (168 to 196 atoms): 48 to 111 s each on 16 vCPUs (AMD EPYC, Intel Xeon).", "RPBE single point on a slab in our DFT code, with a search for lower electronic states, 2 runs (168 to 196 atoms): 51 to 52 s each on 16 vCPUs (AMD EPYC).", "rev-vdW-DF2 force constants of an adsorbate by finite differences in our DFT code, 5 runs (196 atoms): 1,131 to 3,480 s each on 16 vCPUs (AMD EPYC, Intel Xeon)."]}